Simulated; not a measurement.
{"film": "amorphous In–Ga–Zn oxide (In:Ga:Zn = 3:1:1)", "defect": "none", "method": "Plane-wave PAW DFT in VASP 6.6.1, with the potentials In_d, Ga_d_GW, Zn, O and H, at 450 eV, in a periodic amorphous cell of about 72 metal atoms, made self-consistent at the one k-point (¼, ¼, ¼). Each run begins with a rough one in PBEsol, which in a charged cell gives a BRMIX warning, as it starts from neutral atoms. Every run is a single point at a structure that r²SCAN relaxed in our DFT code, in a cell that a learned potential had quenched. r²SCAN and LAK are meta-GGAs, and HSE06 is a screened hybrid. A shift is a core electron's binding energy, as XPS sees it, less its element's mean in the perfect cell. An initial-state shift has no hole, and is that of the depth of r²SCAN's 1s level, for the metals too. A shift with the hole comes from the cost in total energy of taking an electron from one atom's O 1s, In 3d, Ga 2p or Zn 2p shell and out of the cell, while the valence electrons relax, without spin, and the atoms and the other core electrons are held. That cost less the 1s level's depth is set against its mean over eight O, or two atoms of that metal, drawn at random from the perfect cell, and the difference is added to the initial-state shift. So a cell's drawn atoms of one element have the same mean shift in every method, and the methods' agreement on the metals is partly by construction. The crystals were relaxed in r²SCAN in VASP, and then run likewise. In, Ga and Zn count as bonded to O within 2.65, 2.35 and 2.5 Å, and to H within 2.45, 2.2 and 2.25, and H to O within 1.3.", "film's_making": "The film is modelled by 8 cubic, periodic and stoichiometric cells of 168 atoms, with no surface and no hydrogen of their own. A learned potential cooled each from a melt, at 10 K/ps from 1,900 to 700 K, at no pressure. r²SCAN relaxed the cells to zero pressure, though a cube keeps a shear stress of about 1 GPa, and aged them: it put a vacancy (neutral, and +2) or a proton at each O, or a hydride beside each metal atom, relaxed, undid that and relaxed again, and kept any form that was over 0.04 eV lower with no O–O or metal–metal bond. A wider search can still find lower ones. A sputtered or ALD film isn't made so, and its structure may differ.", "known_errors": "An initial-state shift can have the wrong sign beside a defect: in our first 450 or so defects, r²SCAN's hole added 0.4 to 1.0 eV at a hydroxyl, and took 0.3 to 1.0 eV from a metal with trapped electrons, 0.2 ± 0.1 from a hydride's metal and 0.1 ± 0.2 from an O beside a vacancy. Beside a charged defect that was alone, with no free carriers, the shifts would be roughly 0.2 eV higher for each positive charge and lower for each negative one, which can be 100% of them, and that isn't added. The few drawn atoms leave the zero of the shifts with a hole unsure by about 0.04 eV, or 8% of a shift of 0.5 eV. In five defects' cells, a cutoff of 600 eV or four k-points moved r²SCAN's shifts by at most 0.01 eV, or 2% of their mean size. Between gases, such shifts were within about 5% of those of PySCF with all electrons, though each metal had only two or three gases. No larger cell was tried, and no second code has repeated a film.", "lab_check": "Against hydroxyls' measured O 1s shifts in eight crystalline hydroxides and oxyhydroxides, r²SCAN's were 14% (0.16 eV) off on average, mostly too small, which passes our bar of 25%. LAK's and HSE06's were 12% off. In amorphous InGaZnO₄, ZnGa₂O₄ and ZnAl₂O₄, seven separations of O 1s from a metal's line, less the same in that metal's own oxide, were 92% (0.23 eV) off in r²SCAN, which misses that bar, though the sources themselves scatter by 0.1 to 0.3 eV. The shifts of metal–metal bonds in GaSe and InSe had the right sign and were 33% too small, but are too few for a test. No shift at a vacancy or a hydride was checked.", "series": "XPS shifts: perfect cells of amorphous In–Ga–Zn oxide (In:Ga:Zn = 3:1:1)", "cell": {"name": "cell 7", "atoms": "In42 Ga14 Zn14 O98", "side_Å": 12.91, "film's_density_g/cm³": 6.27}, "atoms": [{"line": "In 3d of atom 28", "neighbours": "O at 2.10, 2.11, 2.12, 2.22 and 2.26 Å; nearest metal Zn at 3.04 Å", "initial-state_shift_in_r²SCAN_eV": 0.38, "shift_with_the_hole_eV": {"r²SCAN": 0.38, "LAK": 0.38, "HSE06": 0.4}}, {"line": "In 3d of atom 34", "neighbours": "O at 2.07, 2.12, 2.19, 2.26, 2.29 and 2.35 Å; nearest metal Zn at 3.17 Å", "initial-state_shift_in_r²SCAN_eV": -0.1, "shift_with_the_hole_eV": {"r²SCAN": -0.1, "LAK": -0.1, "HSE06": -0.11}}, {"line": "Ga 2p of atom 42", "neighbours": "O at 1.87, 1.87, 1.93, 1.93 and 2.09 Å; nearest metal Zn at 2.92 Å", "initial-state_shift_in_r²SCAN_eV": -0.26, "shift_with_the_hole_eV": {"r²SCAN": -0.28, "LAK": -0.27, "HSE06": -0.3}}, {"line": "Ga 2p of atom 47", "neighbours": "O at 1.80, 1.82, 1.82 and 1.92 Å; nearest metal In at 2.95 Å", "initial-state_shift_in_r²SCAN_eV": 0.18, "shift_with_the_hole_eV": {"r²SCAN": 0.2, "LAK": 0.19, "HSE06": 0.22}}, {"line": "Zn 2p of atom 57", "neighbours": "O at 1.98, 2.02, 2.08, 2.14 and 2.17 Å; nearest metal In at 2.89 Å", "initial-state_shift_in_r²SCAN_eV": 0.03, "shift_with_the_hole_eV": {"r²SCAN": 0.0, "LAK": 0.01, "HSE06": -0.02}}, {"line": "Zn 2p of atom 64", "neighbours": "O at 1.92, 1.96, 2.06, 2.23 and 2.23 Å; nearest metal Ga at 2.92 Å", "initial-state_shift_in_r²SCAN_eV": 0.28, "shift_with_the_hole_eV": {"r²SCAN": 0.31, "LAK": 0.3, "HSE06": 0.33}}, {"line": "O 1s of atom 74", "neighbours_(and_how_many_O_each_metal_has)": "Zn at 2.02 Å (5 O), In at 2.18 Å (6 O), In at 2.25 Å (6 O), In at 2.25 Å (6 O)", "initial-state_shift_in_r²SCAN_eV": -0.1, "shift_with_the_hole_eV": {"r²SCAN": -0.29, "LAK": -0.28, "HSE06": -0.3}}, {"line": "O 1s of atom 83", "neighbours_(and_how_many_O_each_metal_has)": "Ga at 1.93 Å (5 O), Zn at 2.08 Å (5 O), In at 2.18 Å (6 O), In at 2.34 Å (6 O)", "initial-state_shift_in_r²SCAN_eV": -0.54, "shift_with_the_hole_eV": {"r²SCAN": -0.61, "LAK": -0.62, "HSE06": -0.63}}, {"line": "O 1s of atom 85", "neighbours_(and_how_many_O_each_metal_has)": "Ga at 2.09 Å (5 O), In at 2.18 Å (5 O), In at 2.18 Å (6 O), Zn at 2.29 Å (4 O), In at 2.29 Å (6 O)", "initial-state_shift_in_r²SCAN_eV": 0.09, "shift_with_the_hole_eV": {"r²SCAN": -0.06, "LAK": -0.09, "HSE06": -0.06}}, {"line": "O 1s of atom 91", "neighbours_(and_how_many_O_each_metal_has)": "Ga at 1.82 Å (4 O), In at 2.11 Å (6 O), In at 2.19 Å (5 O)", "initial-state_shift_in_r²SCAN_eV": 0.53, "shift_with_the_hole_eV": {"r²SCAN": 0.6, "LAK": 0.63, "HSE06": 0.63}}, {"line": "O 1s of atom 93", "neighbours_(and_how_many_O_each_metal_has)": "Ga at 1.93 Å (5 O), In at 2.07 Å (6 O), In at 2.19 Å (6 O)", "initial-state_shift_in_r²SCAN_eV": -0.67, "shift_with_the_hole_eV": {"r²SCAN": -0.71, "LAK": -0.72, "HSE06": -0.72}}, {"line": "O 1s of atom 105", "neighbours_(and_how_many_O_each_metal_has)": "Ga at 1.85 Å (4 O), Ga at 1.88 Å (5 O), Ga at 1.99 Å (5 O)", "initial-state_shift_in_r²SCAN_eV": 0.02, "shift_with_the_hole_eV": {"r²SCAN": 0.26, "LAK": 0.26, "HSE06": 0.27}}, {"line": "O 1s of atom 121", "neighbours_(and_how_many_O_each_metal_has)": "Ga at 1.82 Å (4 O), Zn at 1.97 Å (4 O), In at 2.11 Å (5 O)", "initial-state_shift_in_r²SCAN_eV": 0.01, "shift_with_the_hole_eV": {"r²SCAN": 0.18, "LAK": 0.2, "HSE06": 0.17}}, {"line": "O 1s of atom 154", "neighbours_(and_how_many_O_each_metal_has)": "In at 2.05 Å (6 O), In at 2.05 Å (6 O), In at 2.11 Å (6 O)", "initial-state_shift_in_r²SCAN_eV": -0.19, "shift_with_the_hole_eV": {"r²SCAN": -0.23, "LAK": -0.23, "HSE06": -0.21}}], "initial-state_shifts_of_all_its_atoms_in_r²SCAN_eV": {"In": {"atoms": 42, "standard_deviation": 0.3, "least": -0.52, "most": 0.51, "mean_by_neighbours,_where_three_or_more_have_them": {"the 16 with 5 O": 0.09, "the 24 with 6 O": -0.09}}, "Ga": {"atoms": 14, "standard_deviation": 0.18, "least": -0.35, "most": 0.21, "mean_by_neighbours,_where_three_or_more_have_them": {"the 6 with 4 O": 0.1, "the 8 with 5 O": -0.07}}, "Zn": {"atoms": 14, "standard_deviation": 0.33, "least": -0.48, "most": 0.53, "mean_by_neighbours,_where_three_or_more_have_them": {"the 11 with 4 O": 0.0, "the 3 with 5 O": -0.02}}, "O": {"atoms": 98, "standard_deviation": 0.34, "least": -0.92, "most": 0.7, "mean_by_neighbours,_where_three_or_more_have_them": {"the 14 with In2Ga": -0.1, "the 11 with In2GaZn": 0.07, "the 6 with In2Zn2": -0.14, "the 8 with In3": -0.25, "the 9 with In3Ga": 0.14, "the 17 with In3Zn": 0.11, "the 11 with In4": 0.17, "the 3 with InGa2": -0.16, "the 6 with InGaZn": -0.22, "the 3 with InGaZn2": 0.15}}}, "mean_binding_energy_of_O_1s_less_a_metal_line's,_less_the_same_in_its_crystalline_oxide_eV": {"In 3d, against In₂O₃": {"r²SCAN": 0.02, "LAK": 0.02, "HSE06": 0.0}, "Ga 2p, against β-Ga₂O₃": {"r²SCAN": -0.34, "LAK": -0.34, "HSE06": -0.32}, "Zn 2p, against ZnO": {"r²SCAN": -0.53, "LAK": -0.56, "HSE06": -0.48}}, "mean_seconds_for_one_hole_on_16_vCPUs,_with_the_last_two_starting_from_r²SCAN's_orbitals": {"the start in PBEsol": 241, "r²SCAN": 409, "LAK": 536, "HSE06": 2511}, "run_times": ["r²SCAN ground state, with core levels and field gradients, in VASP (168 atoms): 625 s on 16 vCPUs (Intel Xeon).", "single points with a core hole in r²SCAN, then LAK, then HSE06, in VASP, 14 runs (168 atoms): 2,969 to 4,923 s each on 16 vCPUs (AMD EPYC, Intel Xeon).", "LAK ground state, with core levels and field gradients, in VASP (168 atoms): 808 s on 16 vCPUs (AMD EPYC).", "HSE06 ground state, with core levels and field gradients, in VASP (168 atoms): 2,259 s on 16 vCPUs (AMD EPYC)."]}